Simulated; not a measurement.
{"formula": "C13H11N3O", "space_group": "P-1", "property": "Bader charges", "method": {"name": "r²SCAN+rVV10, with Bader's analysis of the density", "program": "our DFT code", "known_error": "In our tests on over 100 crystals, our DFT code's and VASP's mean charges of an element differed by 0.01 e in the median, and by about 0.3 e at most, in perchlorates, where our DFT code's match a calculation with all the electrons."}, "notes": ["Sites are numbered by element in the order of the structure's list, and are given only where an element's atoms differ by 0.05 e or more.", "A Bader charge is not an oxidation state: in a salt it's usually smaller, and in an alloy it also counts how the atoms share the space.", "Our own script averages the atoms' charges, and gives any maximum of the density on a bond between two like atoms of a non-metal or metalloid to those atoms.", "The remaining notes are on the crystal's structure and ground state.", "In a crystal of molecules, the gap in r²SCAN+rVV10 was typically 35 to 45% narrower than by G₀W₀ in our tests."], "structure": {"cell": {"a": 6.581, "b": 6.687, "c": 13.063, "alpha": 81.61, "beta": 84.72, "gamma": 66.98}, "sites": [["C", "2i", -0.0029, 0.3927, 0.3571], ["C", "2i", 0.0115, 0.1206, 0.1928], ["C", "2i", 0.0617, 0.2242, 0.009], ["C", "2i", 0.1145, 0.0203, 0.2937], ["C", "2i", 0.1124, 0.1489, 0.3699], ["C", "2i", 0.1479, 0.1251, 0.1049], ["C", "2i", 0.1725, 0.671, 1.0019], ["C", "2i", 0.2009, 0.2342, 0.9212], ["C", "2i", 0.2156, 0.7885, 0.8186], ["C", "2i", 0.2297, 0.7949, 0.311], ["C", "2i", 0.2287, 0.0393, 0.4588], ["C", "2i", 0.3354, 0.7034, 0.4035], ["C", "2i", 0.3807, 0.8005, 0.735], ["H", "2i", 0.0238, 0.4645, 0.279], ["H", "2i", 0.0554, 0.4638, 0.4124], ["H", "2i", 0.1817, 0.5569, 0.6298], ["H", "2i", 0.2371, 0.6942, 0.2517], ["H", "2i", 0.2354, 0.1337, 0.5187], ["H", "2i", 0.3257, 0.0494, 0.1123], ["H", "2i", 0.3319, 0.7909, 0.659], ["H", "2i", 0.3959, 0.959, 0.7318], ["H", "2i", 0.4231, 0.5273, 0.4198], ["H", "2i", 0.4656, 0.6049, 0.9175], ["H", "2i", 0.4573, 0.3272, 0.2486], ["O", "2i", 0.2651, 0.5658, 0.0829], ["N", "2i", 0.2956, 0.6927, 0.9128], ["N", "2i", 0.3173, 0.2435, 0.85], ["N", "2i", 0.3367, 0.8232, 0.4766]], "relaxed_in": "r²SCAN+rVV10", "starting_structure": "a measured one from the Crystallography Open Database"}, "values": {"mean_charges_e": {"C": 0.31, "H": 0.11, "O": -1.26, "N": -1.31}, "charges_of_unlike_sites_e": {"C1": -0.02, "C2": 0.05, "C3": 0.1, "C4": -0.02, "C5": -0.01, "C6": -0.01, "C7": 1.43, "C8": 0.92, "C9": 0.51, "C10": -0.03, "C11": 0.57, "C12": 0.54, "C13": -0.04, "H1": 0.04, "H2": 0.02, "H3": 0.04, "H4": 0.09, "H5": 0.05, "H6": 0.12, "H7": 0.1, "H8": 0.09, "H9": 0.08, "H10": 0.54, "H11": 0.05, "N1": -1.35, "N2": -1.28, "N3": -1.31}, "mean_basin_volumes_Å3": {"C": 9.5, "H": 6.0, "O": 17.6, "N": 17.3}}, "ground_state": {"method": "r²SCAN+rVV10", "program": "our DFT code", "energy_above_hull_meV_per_atom": 202, "magnetic_order": "none"}, "run_times": {"this_property": ["Our DFT code, r²SCAN+rVV10 single point with Bader charges (56 atoms, 90 k-points): 41 s on 16 vCPUs (AMD EPYC)."]}}